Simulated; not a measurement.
{"material": "amorphous SiO₂/largely crystalline HfO₂ with an oxide layer of 75% Ge and 25% Ba", "family": "dipole layers between amorphous silica and largely crystalline hafnia", "design": {"dopant": "Ba", "codopant": "Ge", "share": 75}, "added_cations_1e14_per_cm2": {"Ba": 1.81, "Ge": 5.44}, "method": "Learned potentials made this structure. NEP89 quenched the two films, and PET-MAD relaxed them, and then, with every mass set to 25 u, melted the middle of the stack at 5000 K, held it at 3200 K for 4.5 ps, cooled it to 1400 K in 9 ps and then to 100 K, and relaxed it. r²SCAN at 500 eV (PAW, Γ point, dipole correction) then relaxed it for up to 12 steps, towards 0.12 eV/Å. Atoms tagged 0 stayed where the potentials put them, and those tagged 2 moved as one body. The undoped stacks' and crystalline oxides' values were calculated beforehand in the DFT code, with the same PAW files. A threshold shift is the vacuum step of a blank, which is the same stack with a layer of HfO₂, less this stack's.", "check_against_measurements": "This method missed its check: for six elements, differences between mean shifts were 0.32 V off, where 0.25 was allowed and predicting no change gives 0.44. That supports a large change's direction, and not its size. The other quantities are unchecked. No measured shift was compared for Ba. No measured shift was compared for Ge.", "limits": "There is no silicon channel, gate metal or fixed charge, and the layer was put at the interface by hand. The potentials have no explicit long-range electrostatics. PET-MAD's energies favour large dipoles more than r²SCAN's do, so it probably exaggerates differences between layers. The slab's free faces can set its gap. The melt's height is fixed by an assumed volume for each oxide, which the added thickness mostly repeats.", "note": "This is one small glass. Its step scatters from glass to glass by 0.6 to 1.2 V, depending on the layer, so only the mean of many is a prediction. A state's shares are as the DFT code divides it among the atoms, and another division would give other shares.", "zero_of_the_shifts": "The blank only adds HfO₂ to HfO₂, which should shift nothing, yet its vacuum step lies 0.26 ± 0.05 V from that of the stack with no layer, for an unknown cause. So the zero of these shifts is unsure by about that much, and those from the blank were mostly more negative than the measured ones.", "threshold_shift_of_all_cells_V": {"mean": -0.513, "standard_error": 0.077, "cells": 126, "mean_from_the_stack_with_no_layer": -0.243}, "r2SCAN": {"vacuum_step_hafnia_less_silica_eV": -0.585, "slab_gap_eV": 3.636, "highest_filled_state_shares": {"O": 0.94, "Si": 0.05, "Hf": 0.0, "Ge": 0.0, "Ba": 0.01}, "lowest_empty_state_shares": {"O": 0.61, "Si": 0.33, "Hf": 0.02, "Ge": 0.02, "Ba": 0.03}, "threshold_shift_V": -1.277, "largest_force_left_eV_per_angstrom": 0.072, "dopants": {"Ba": {"effective_coordination_number": 5.55, "oxygen_bond_angstrom": 2.765, "share_of_its_oxygens_on_Si": 0.92, "share_of_its_oxygens_on_Hf": 0.08}, "Ge": {"effective_coordination_number": 4.15, "oxygen_bond_angstrom": 1.767, "share_of_its_oxygens_on_Si": 0.5, "share_of_its_oxygens_on_Hf": 0.5}}, "Si_O_Si_bridges": 38, "oxygens_on_one_Si": 20, "O_O_bonds": 0}, "structure_from_the_learned_potentials": {"cell_angstrom": [10.5, 10.5, 29.0], "elements": "O O O O Si O Si O O O O O Si O O Si Si Si O Si Si O O O Si O Si O O Si O O O Si O O O O O Si Si O O Si O O O O O Si Si O O O O O O Si Si O Si O O O Si Si O O Si O O Si O Hf Hf O O O O O O O O O O O O Hf O O Hf Hf O O O Hf Hf O O Hf O Hf Hf O Hf Hf Hf Hf O O Hf O Hf O O O O O O O O O O Hf O O O O Hf Hf Hf Hf O O O O Hf O Hf O O Hf O O O O Ge Ge O O Ge Ba O O O O Ge Ge O Ba O O O Ge O O", "tags": "0100111100100001010001101111000100100000111011001000101111110001101011012121122222111221122212221112111211211122221211112111212221121222222121111111111111111111111111", "positions_angstrom": [[7.958, 3.794, 7.492], [3.512, 5.508, 13.131], [5.118, 6.359, 5.192], [9.864, 5.05, 5.941], [2.988, 9.547, 9.428], [0.616, 2.993, 9.542], [3.052, 1.232, 11.34], [7.924, 0.083, 12.509], [9.252, 0.925, 7.643], [0.346, 1.408, 5.51], [4.321, 2.165, 10.966], [6.62, 9.999, 7.506], [1.799, 3.466, 8.454], [5.679, 4.941, 7.281], [5.818, 0.955, 5.333], [6.714, 8.203, 15.976], [1.825, 1.175, 6.188], [2.311, 6.22, 14.04], [1.164, 7.209, 6.399], [4.845, 2.131, 5.884], [5.746, 4.946, 5.648], [6.212, 3.659, 9.555], [6.878, 2.306, 11.684], [1.703, 10.051, 6.193], [0.352, 1.83, 10.63], [0.874, 7.024, 13.736], [4.802, 4.574, 13.281], [5.427, 4.481, 11.762], [5.318, 7.782, 7.522], [0.31, 5.913, 6.973], [3.46, 8.271, 5.847], [1.166, 9.277, 12.361], [8.858, 8.914, 8.672], [5.643, 9.071, 8.455], [3.152, 8.425, 10.62], [2.117, 8.838, 8.272], [7.311, 4.863, 5.183], [4.976, 3.59, 5.132], [1.847, 2.175, 7.476], [2.095, 8.552, 6.674], [9.14, 7.434, 9.195], [8.753, 0.021, 15.295], [7.894, 0.618, 9.934], [9.296, 1.217, 6.014], [5.484, 7.139, 16.076], [1.608, 1.901, 11.71], [4.357, 10.012, 8.773], [9.771, 6.56, 7.998], [6.173, 8.309, 9.733], [6.4, 3.652, 7.965], [5.002, 7.804, 5.922], [8.697, 2.614, 5.438], [9.027, 6.859, 10.612], [8.28, 0.032, 5.464], [9.48, 2.098, 11.507], [1.161, 0.364, 17.415], [3.148, 3.957, 9.119], [9.101, 0.054, 8.997], [8.078, 1.259, 11.425], [9.521, 8.569, 13.625], [6.719, 10.214, 5.869], [3.318, 1.574, 5.61], [5.481, 2.404, 7.394], [4.208, 4.055, 15.983], [4.364, 2.585, 15.231], [8.514, 4.124, 5.995], [10.442, 0.39, 9.872], [6.064, 8.851, 5.244], [5.654, 3.054, 10.973], [5.922, 5.215, 14.281], [1.253, 4.799, 7.705], [0.652, 8.66, 13.772], [6.276, 2.431, 22.045], [8.32, 9.616, 19.871], [7.74, 2.429, 23.437], [8.015, 2.007, 16.933], [10.288, 3.93, 20.257], [1.022, 5.932, 22.048], [1.023, 9.436, 22.044], [1.025, 2.435, 22.054], [8.998, 9.445, 21.847], [3.787, 7.685, 23.803], [7.502, 0.896, 19.314], [10.061, 2.712, 18.073], [6.755, 4.581, 16.858], [6.593, 4.177, 23.867], [3.75, 9.446, 21.848], [9.784, 0.956, 16.626], [2.632, 3.832, 19.556], [3.785, 4.183, 23.814], [5.163, 7.68, 22.338], [7.745, 5.928, 23.436], [8.119, 7.471, 16.36], [1.348, 7.684, 23.856], [9.001, 2.432, 21.855], [5.157, 0.682, 22.337], [8.637, 3.981, 17.008], [2.372, 0.556, 19.785], [6.414, 9.542, 16.838], [10.407, 0.684, 22.339], [9.687, 5.498, 17.99], [6.196, 0.942, 17.416], [0.806, 9.723, 19.172], [6.598, 7.679, 23.863], [3.778, 5.917, 19.733], [3.893, 9.444, 19.531], [7.745, 9.433, 23.433], [2.666, 10.393, 16.291], [10.076, 0.631, 20.21], [2.192, 6.102, 18.439], [2.495, 5.932, 23.433], [6.272, 9.431, 22.048], [2.494, 2.433, 23.442], [9.033, 4.183, 23.811], [0.609, 8.027, 17.361], [1.341, 0.682, 23.866], [3.279, 8.626, 17.285], [9.43, 4.445, 15.25], [5.22, 2.602, 18.354], [7.655, 3.859, 19.099], [9.032, 0.681, 23.812], [10.067, 8.236, 19.954], [5.101, 4.348, 20.248], [3.666, 2.06, 19.703], [6.59, 0.682, 23.862], [3.242, 7.844, 13.542], [3.783, 0.684, 23.81], [1.344, 4.186, 23.868], [10.41, 7.684, 22.335], [8.927, 2.405, 19.793], [9.222, 7.48, 18.034], [10.409, 4.181, 22.342], [7.602, 8.007, 19.107], [9.0, 5.934, 21.851], [9.037, 7.686, 23.804], [3.752, 5.929, 21.851], [2.494, 9.436, 23.432], [3.75, 2.436, 21.856], [5.157, 4.178, 22.342], [4.929, 5.516, 18.082], [6.274, 5.927, 22.051], [0.926, 4.366, 18.619], [4.773, 7.644, 20.112], [3.091, 1.619, 15.438], [4.153, 0.368, 17.854], [1.434, 4.68, 13.992], [2.161, 7.28, 17.096], [5.375, 5.395, 16.055], [2.23, 8.454, 19.703], [9.376, 9.803, 18.063], [8.199, 9.679, 13.939], [4.452, 6.096, 9.684], [5.65, 1.742, 15.701], [2.632, 6.418, 15.651], [0.184, 2.074, 15.24], [4.978, 0.593, 20.292], [0.635, 3.76, 15.207], [5.974, 4.16, 18.657], [6.876, 8.615, 14.359], [8.802, 6.035, 13.178], [3.599, 0.102, 12.397], [4.482, 3.027, 13.659], [1.366, 4.064, 16.744], [2.91, 8.978, 12.31], [2.498, 0.438, 10.022], [1.364, 9.442, 15.002]]}, "structure_after_r2SCAN": {"cell_angstrom": [10.5, 10.5, 29.0], "elements": "O O O O Si O Si O O O O O Si O O Si Si Si O Si Si O O O Si O Si O O Si O O O Si O O O O O Si Si O O Si O O O O O Si Si O O O O O O Si Si O Si O O O Si Si O O Si O O Si O Hf Hf O O O O O O O O O O O O Hf O O Hf Hf O O O Hf Hf O O Hf O Hf Hf O Hf Hf Hf Hf O O Hf O Hf O O O O O O O O O O Hf O O O O Hf Hf Hf Hf O O O O Hf O Hf O O Hf O O O O Ge Ge O O Ge Ba O O O O Ge Ge O Ba O O O Ge O O", "tags": "0100111100100001010001101111000100100000111011001000101111110001101011012121122222111221122212221112111211211122221211112111212221121222222121111111111111111111111111", "positions_angstrom": [[7.958, 3.794, 7.492], [3.216, 5.591, 13.011], [5.118, 6.359, 5.192], [9.864, 5.05, 5.941], [2.977, 9.566, 9.43], [0.592, 3.004, 9.514], [2.979, 1.254, 11.333], [7.769, 0.146, 12.402], [9.252, 0.925, 7.643], [0.346, 1.408, 5.51], [4.27, 2.149, 10.941], [6.62, 9.999, 7.506], [1.799, 3.466, 8.454], [5.679, 4.941, 7.281], [5.818, 0.955, 5.333], [6.389, 8.36, 15.873], [1.825, 1.175, 6.188], [2.062, 6.32, 13.996], [1.164, 7.209, 6.399], [4.845, 2.131, 5.884], [5.746, 4.946, 5.648], [6.155, 3.713, 9.546], [6.81, 2.413, 11.651], [1.703, 10.051, 6.193], [0.286, 1.856, 10.609], [0.635, 7.134, 13.682], [4.514, 4.672, 13.206], [5.227, 4.53, 11.72], [5.318, 7.782, 7.522], [0.31, 5.913, 6.973], [3.46, 8.271, 5.847], [1.004, 9.332, 12.28], [8.858, 8.914, 8.672], [5.643, 9.071, 8.455], [3.1, 8.463, 10.638], [2.117, 8.838, 8.272], [7.311, 4.863, 5.183], [4.976, 3.59, 5.132], [1.847, 2.175, 7.476], [2.095, 8.552, 6.674], [9.114, 7.427, 9.184], [8.447, 0.182, 15.216], [7.831, 0.689, 9.863], [9.296, 1.217, 6.014], [5.154, 7.309, 15.976], [1.538, 1.925, 11.685], [4.357, 10.012, 8.773], [9.771, 6.56, 7.998], [6.178, 8.32, 9.733], [6.4, 3.652, 7.965], [5.002, 7.804, 5.922], [8.697, 2.614, 5.438], [8.972, 6.839, 10.591], [8.28, 0.032, 5.464], [9.402, 2.145, 11.453], [0.821, 0.504, 17.349], [3.147, 3.95, 9.118], [9.061, 0.064, 8.996], [7.982, 1.34, 11.359], [9.299, 8.7, 13.576], [6.719, 10.214, 5.869], [3.318, 1.574, 5.61], [5.481, 2.404, 7.394], [3.873, 4.205, 15.897], [4.027, 2.733, 15.169], [8.514, 4.124, 5.995], [10.388, 0.4, 9.885], [6.064, 8.851, 5.244], [5.549, 3.111, 10.95], [5.596, 5.345, 14.221], [1.253, 4.799, 7.705], [0.429, 8.771, 13.698], [5.873, 2.588, 21.986], [7.949, 9.768, 19.802], [7.337, 2.586, 23.378], [7.664, 2.175, 16.832], [9.904, 4.081, 20.197], [0.62, 6.089, 21.989], [0.62, 9.593, 21.985], [0.622, 2.592, 21.995], [8.595, 9.602, 21.788], [3.384, 7.842, 23.744], [7.136, 1.049, 19.216], [9.683, 2.875, 18.007], [6.401, 4.757, 16.793], [6.19, 4.334, 23.808], [3.347, 9.603, 21.789], [9.438, 1.116, 16.577], [2.258, 4.003, 19.52], [3.382, 4.34, 23.755], [4.76, 7.837, 22.279], [7.342, 6.086, 23.377], [7.782, 7.615, 16.276], [0.945, 7.841, 23.797], [8.598, 2.59, 21.796], [4.754, 0.839, 22.278], [8.275, 4.151, 16.939], [2.011, 0.734, 19.705], [6.091, 9.712, 16.711], [10.004, 0.842, 22.28], [9.338, 5.66, 17.929], [5.863, 1.097, 17.346], [0.44, 9.912, 19.126], [6.195, 7.837, 23.804], [3.406, 6.074, 19.667], [3.515, 9.601, 19.472], [7.342, 9.59, 23.374], [2.349, 10.558, 16.248], [9.69, 0.799, 20.154], [1.821, 6.27, 18.389], [2.092, 6.089, 23.374], [5.869, 9.588, 21.989], [2.091, 2.59, 23.383], [8.63, 4.341, 23.752], [0.245, 8.145, 17.235], [0.938, 0.839, 23.807], [2.924, 8.772, 17.239], [9.154, 4.583, 15.216], [4.862, 2.758, 18.282], [7.283, 4.016, 19.038], [8.629, 0.838, 23.753], [9.686, 8.411, 19.877], [4.73, 4.501, 20.176], [3.309, 2.237, 19.646], [6.187, 0.839, 23.803], [3.029, 7.9, 13.556], [3.38, 0.842, 23.751], [0.941, 4.343, 23.809], [10.007, 7.842, 22.276], [8.554, 2.571, 19.738], [8.875, 7.639, 17.954], [10.006, 4.338, 22.283], [7.231, 8.181, 19.012], [8.597, 6.092, 21.792], [8.634, 7.843, 23.745], [3.349, 6.086, 21.792], [2.091, 9.593, 23.373], [3.347, 2.594, 21.797], [4.754, 4.335, 22.283], [4.555, 5.68, 18.004], [5.871, 6.085, 21.992], [0.554, 4.532, 18.568], [4.385, 7.804, 20.058], [2.742, 1.788, 15.382], [3.821, 0.511, 17.781], [1.178, 4.787, 13.976], [1.814, 7.426, 17.02], [5.015, 5.565, 15.984], [1.844, 8.627, 19.63], [9.032, 9.961, 17.995], [7.956, 9.791, 13.873], [4.372, 6.134, 9.677], [5.307, 1.887, 15.636], [2.361, 6.525, 15.619], [-0.128, 2.204, 15.19], [4.599, 0.757, 20.23], [0.352, 3.878, 15.183], [5.605, 4.326, 18.582], [6.606, 8.75, 14.256], [8.569, 6.166, 13.156], [3.475, 0.129, 12.413], [4.174, 3.133, 13.586], [1.066, 4.183, 16.726], [2.746, 9.024, 12.311], [2.465, 0.459, 9.996], [1.122, 9.575, 14.914]]}, "run_times": ["melt and quench of 2 cells with the learned potential PET-MAD, 64 runs (166 atoms): 2,185 to 6,612 s each on 4 vCPUs (AMD EPYC, Intel Xeon).", "r²SCAN relaxation, 128 runs (166 atoms): 106 to 1,053 s each on 16 vCPUs (AMD EPYC, Intel Xeon).", "HSE06 single point, 4 runs (166 atoms): 388 to 528 s each on 16 vCPUs (AMD EPYC)."]}